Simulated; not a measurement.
{"formula": "Mg4Ir3Zn", "space_group": "I4/mmm", "property": "plasma frequency and Fermi velocity", "method": {"name": "r²SCAN", "program": "The DFT code and BoltzTraP2 26.3.1", "known_error": "In our tests on 28 metals, its plasma frequencies missed the measured ones by 13% in the median and were mostly too high, most of all in the magnets Fe and FeSn, at 1.7 and 2.6 times the measured."}, "notes": ["BoltzTraP2 interpolated the bands from 380 irreducible k-points. The sums over the Fermi surface are at 300 K, without spin–orbit coupling. The plasma frequency is Drude's, unscreened. All electrons are taken to have one mean free path λ, which isn't calculated. Correlations that make electrons heavier are left out."], "structure": {"cell": {"a": 4.447, "c": 12.198}, "sites": [["Mg", "8g", 0, 0.5, 0.1295], ["Ir", "2a", 0, 0, 0], ["Ir", "4e", 0, 0, 0.2506], ["Zn", "2b", 0, 0, 0.5]], "relaxed_in": "r²SCAN", "starting_structure": "a calculated one from the Alexandria database"}, "values": {"plasma_frequency_eV": 5.24, "rms_fermi_velocity_1e5_m_per_s": 8.0, "resistivity_times_mean_free_path_1e-16_ohm_m2": 14.9, "lowest_plasma_frequency_eV": 5.03, "highest_plasma_frequency_eV": 5.65, "resistivity_times_mean_free_path_along_best_axis_1e-16_ohm_m2": 13.9, "resistivity_times_mean_free_path_along_worst_axis_1e-16_ohm_m2": 15.5}, "ground_state": {"method": "r²SCAN", "program": "dft", "energy_above_hull_meV_per_atom": 70, "magnetic_order": "none"}, "notes_on_the_results": {"notes": ["The plasma frequency is 5.03 eV in the ab plane and 5.65 along c, with a root mean square of 5.24. On their own k-mesh, these sums have 0.25 states per eV and atom at the Fermi level.", "The resistivity times λ is 15.5 × 10⁻¹⁶ Ω m² in the ab plane and 13.9 along c, with a harmonic mean of 14.9."]}, "run_times": {"this_property": ["r²SCAN single point with band energies, 2 runs (8 atoms, 400 k-points): 19 s (bands at 87 k-points) and 24 s (bands at 161 k-points) on 4 vCPUs (Intel Xeon).", "r²SCAN single point with band energies, 3 runs (8 atoms, 400 k-points): from 9 s to 14 s (both of those: bands at 320 k-points) on 16 vCPUs (Intel Xeon), summing to 34 s.", "BoltzTraP2, band interpolation and Boltzmann transport, 3 runs (8 atoms, 6 bands): from 11 s (87 irreducible k-points) to 18 s (380 irreducible k-points) on 4 vCPUs (AMD EPYC), summing to 43 s.", "Together these used 15 vCPU-minutes."]}}